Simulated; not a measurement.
{"formula": "KAgScCl6", "space_group": "C2", "property": "effective masses", "method": {"name": "r²SCAN+rVV10 without spin–orbit coupling or phonons, as the bare bands' conductivity masses, averaged over each edge's carriers at 300 K", "program": "The DFT code and BoltzTraP2 26.3.1"}, "notes": ["A carrier's mass is the harmonic mean over directions.", "The distance to the next band is the least at one k-point, among the states within 0.1 eV of the edge.", "The moments are held in their order, which a real crystal may have lost at 300 K. Another order, even of nearly the same energy, can halve or double a heavy mass.", "Values are capped at 50 mₑ. A heavier mass is only rough, and the interpolation's noise can make it far too light.", "The remaining notes are on the crystal's structure and ground state.", "Without a U, the gap in r²SCAN+rVV10 of a compound with moments on an open d shell can be several times too narrow.", "r²SCAN+rVV10 can choose the wrong magnetic order, or give one to a crystal that really has none."], "caution": "Some of these results are doubtful; see the notes after them.", "values": {"electron_mass_mₑ": 15, "electron_masses_by_direction_mₑ": {"along b": 7.4, "along a": 18, "normal to the ab plane": "over 50"}, "electron_density_of_states_mass_mₑ": 10, "effective_density_of_conduction_states_at_300_K_per_cm3": 8.3e+20, "distance_to_the_next_conduction_band_of_its_spin_eV": 3.04, "hole_mass_mₑ": 5.9, "hole_masses_by_direction_mₑ": {"along b": 2.3, "along a": 14, "normal to the ab plane": "over 50"}, "hole_density_of_states_mass_mₑ": 5.6, "effective_density_of_valence_states_at_300_K_per_cm3": 3.3e+20, "distance_to_the_next_valence_band_of_its_spin_eV": 0.2}, "structure": {"cell": {"a": 6.912, "b": 10.976, "c": 6.606, "beta": 94.36}, "sites": [["K", "2a", 0, 0, 0], ["Ag", "2b", 0, 0.3182, 0.5], ["Sc", "2b", 0, 0.662, 0.5], ["Cl", "4c", 0.1199, 0.4849, 0.726], ["Cl", "4c", 0.1658, 0.7966, 0.7432], ["Cl", "4c", 0.1968, 0.1617, 0.6936]], "relaxed_in": "r²SCAN+rVV10", "starting_structure": "a calculated one from the Alexandria database"}, "ground_state": {"method": "r²SCAN+rVV10", "program": "dft", "energy_above_hull_meV_per_atom": 43, "magnetic_order": "antiferromagnetic", "kind_of_order_is_decided_in_this_method": false}, "notes_on_the_results": {"notes": ["Electrons: 7.41 mₑ along b, 17.6 along a and 420 normal to the ab plane, with a harmonic mean of 15.5. Their density-of-states mass, with all bands and valleys, is 10.3 mₑ. At the edge's own wavevector, the next band of its spin lies 3.19 eV higher. Among the states within 0.1 eV of the edge, that vertical distance falls to about 3.04 eV.", "Holes: 2.30 mₑ along b, 14.2 along a and 540 normal to the ab plane, with a harmonic mean of 5.92. Their density-of-states mass, with all bands and valleys, is 5.57 mₑ. At the edge's own wavevector, the next band of its spin lies 0.27 eV lower. Among the states within 0.1 eV of the edge, that vertical distance falls to about 0.20 eV.", "The gap of these bands, 0.58 eV, is well under HSE06's, 1.54, so their edges may be other states than the real ones, or have other shapes.", "The magnetic cell is twice as large as the crystal's primitive cell. That folds the bands, so the next band can be the same one, brought from another wavevector.", "The remaining notes are on the crystal's structure and ground state.", "The magnetic order is undecided, since the lowest states are too close to rank with confidence.", "The gap depends on the order: in r²SCAN+rVV10 and on the same k-points, another state, with a net moment of 1.0 μB per formula unit, has a gap that is 0.08 eV narrower."], "on_the_method": {"known_error": "We have no test on magnets or on bands as narrow as its electrons' and holes', whose masses depend strongly on the functional, and whose real carriers often hop as small polarons."}}, "run_times": {"this_property": ["r²SCAN+rVV10 single point with band energies, 5 runs (18 atoms, 96 k-points, spin-polarised): from 40 s (bands at 39 k-points) to 4.1 min (bands at 320 k-points) on 16 vCPUs (Intel Xeon), summing to 12 min.", "BoltzTraP2, band interpolation and Boltzmann transport (18 atoms, 8 bands, 246 irreducible k-points): 4 s on 4 vCPUs (Intel Xeon).", "Together these used 3.2 vCPU-hours."]}}